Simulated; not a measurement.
{"series": "The ions of HfClₙ(OtBu), in the gas", "what_changes": "the number of Cl ligands, n", "about": "These values are gathered from the members' own records, and the series may have further members that aren't given here. A pair of members is compared in the methods that have both. The methods disagree on it if two put it in opposite orders, each by more than any stated margin, and it's otherwise too close to tell if one is within that margin. Signs are counted likewise. A percentage is null where the mean size is within the margin. Agreement between methods doesn't show that they're right.", "quantities": [{"quantity": "the vertical ionisation energy, in eV", "methods_and_checks": ["Single points in PySCF, in a triple-zeta basis with diffuse functions (quadruple zeta for CCSD(T)), on ωB97X-D3(BJ) structures, with a shared spin–orbit shift and, unless the value is vertical, zero-point energy. A member may never have been made. The check that follows covers only the members that are marked as within it. On 24 measured vertical ionisation energies of transition metals' compounds (d⁰ and d¹⁰ halides and oxides, metallocenes and two carbonyls), ωB97M-V is off by a mean of 0.22 eV (2.3%), which passes the limit of 5% that was set beforehand, as do its trends."], "members": [{"member": "HfCl2(OtBu)", "ωB97M-V": 7.22, "PBE0-D3(BJ)": 7.24, "r²SCAN-D4": 7.29, "B2GP-PLYP-D3(BJ)": 7.16}, {"member": "HfCl3(OtBu)", "ωB97M-V": 10.83, "PBE0-D3(BJ)": 10.41, "r²SCAN-D4": 10.06, "B2GP-PLYP-D3(BJ)": 10.95}], "agreement": {"margin": 0.05, "all methods": {"on_each_member's_sign": {"agree": 2, "disagree": 0}, "on_each_pair's_order": {"agree": 1, "disagree": 0}}, "PBE0-D3(BJ) against ωB97M-V": {"on_each_member's_sign": {"agree": 2, "disagree": 0}, "on_each_pair's_order": {"agree": 1, "disagree": 0}, "mean_difference": -0.2, "mean_absolute_difference_as_percent_of_the_mean_size": 2.4, "mean_absolute_difference_in_changes_between_members_as_percent_of_their_mean_size": 12.2}, "r²SCAN-D4 against ωB97M-V": {"on_each_member's_sign": {"agree": 2, "disagree": 0}, "on_each_pair's_order": {"agree": 1, "disagree": 0}, "mean_difference": -0.35, "mean_absolute_difference_as_percent_of_the_mean_size": 4.7, "mean_absolute_difference_in_changes_between_members_as_percent_of_their_mean_size": 23.3}, "B2GP-PLYP-D3(BJ) against ωB97M-V": {"on_each_member's_sign": {"agree": 2, "disagree": 0}, "on_each_pair's_order": {"agree": 1, "disagree": 0}, "mean_difference": 0.03, "mean_absolute_difference_as_percent_of_the_mean_size": 1.0, "mean_absolute_difference_in_changes_between_members_as_percent_of_their_mean_size": 5.0}}}, {"quantity": "the adiabatic ionisation energy, in eV", "methods_and_checks": ["Single points in PySCF, in a triple-zeta basis with diffuse functions (quadruple zeta for CCSD(T)), on ωB97X-D3(BJ) structures, with a shared spin–orbit shift and, unless the value is vertical, zero-point energy. A member may never have been made. Each ion has the lowest form that any start reached. Other isomers weren't searched for, and may lie lower. The check that follows covers only the members that are marked as within it. On 23 measured adiabatic ionisation energies of transition metals' compounds (small oxides, carbonyls, Cp compounds and three monofluorides), ωB97M-V is off by a mean of 0.22 eV (2.9%), which passes the limit of 5% that was set beforehand, as do its trends."], "members": [{"member": "HfCl2(OtBu)", "ωB97M-V": 6.92, "PBE0-D3(BJ)": 6.9, "r²SCAN-D4": 6.92, "B2GP-PLYP-D3(BJ)": 6.87}, {"member": "HfCl3(OtBu)", "ωB97M-V": 9.94, "PBE0-D3(BJ)": 9.77, "r²SCAN-D4": 9.63, "B2GP-PLYP-D3(BJ)": 9.97}], "agreement": {"margin": 0.05, "all methods": {"on_each_member's_sign": {"agree": 2, "disagree": 0}, "on_each_pair's_order": {"agree": 1, "disagree": 0}}, "PBE0-D3(BJ) against ωB97M-V": {"on_each_member's_sign": {"agree": 2, "disagree": 0}, "on_each_pair's_order": {"agree": 1, "disagree": 0}, "mean_difference": -0.095, "mean_absolute_difference_as_percent_of_the_mean_size": 1.1, "mean_absolute_difference_in_changes_between_members_as_percent_of_their_mean_size": 5.0}, "r²SCAN-D4 against ωB97M-V": {"on_each_member's_sign": {"agree": 2, "disagree": 0}, "on_each_pair's_order": {"agree": 1, "disagree": 0}, "mean_difference": -0.155, "mean_absolute_difference_as_percent_of_the_mean_size": 1.8, "mean_absolute_difference_in_changes_between_members_as_percent_of_their_mean_size": 10.3}, "B2GP-PLYP-D3(BJ) against ωB97M-V": {"on_each_member's_sign": {"agree": 2, "disagree": 0}, "on_each_pair's_order": {"agree": 1, "disagree": 0}, "mean_difference": -0.01, "mean_absolute_difference_as_percent_of_the_mean_size": 0.5, "mean_absolute_difference_in_changes_between_members_as_percent_of_their_mean_size": 2.6}}}, {"quantity": "the adiabatic electron affinity, in eV", "methods_and_checks": ["Single points in PySCF, in a triple-zeta basis with diffuse functions (quadruple zeta for CCSD(T)), on ωB97X-D3(BJ) structures, with a shared spin–orbit shift and, unless the value is vertical, zero-point energy. A member may never have been made. Each ion has the lowest form that any start reached. Other isomers weren't searched for, and may lie lower. The check that follows covers only the members that are marked as within it. On 36 measured adiabatic electron affinities of transition metals' compounds (mostly oxides and carbonyls, with only two halides), ωB97M-V is off by a mean of 0.20 eV (9.8%), which passes the limit of 12% that was set beforehand, as do its trends."], "members": [{"member": "HfCl2(OtBu)", "ωB97M-V": 0.94, "PBE0-D3(BJ)": 0.81, "r²SCAN-D4": 0.74, "B2GP-PLYP-D3(BJ)": 0.93}, {"member": "HfCl3(OtBu)", "ωB97M-V": 0.61, "PBE0-D3(BJ)": 0.57, "r²SCAN-D4": 0.6, "B2GP-PLYP-D3(BJ)": 0.51}], "agreement": {"margin": 0.05, "all methods": {"on_each_member's_sign": {"agree": 2, "disagree": 0}, "on_each_pair's_order": {"agree": 1, "disagree": 0}}, "PBE0-D3(BJ) against ωB97M-V": {"on_each_member's_sign": {"agree": 2, "disagree": 0}, "on_each_pair's_order": {"agree": 1, "disagree": 0}, "mean_difference": -0.085, "mean_absolute_difference_as_percent_of_the_mean_size": 11.0, "mean_absolute_difference_in_changes_between_members_as_percent_of_their_mean_size": 27.3}, "r²SCAN-D4 against ωB97M-V": {"on_each_member's_sign": {"agree": 2, "disagree": 0}, "on_each_pair's_order": {"agree": 1, "disagree": 0}, "mean_difference": -0.105, "mean_absolute_difference_as_percent_of_the_mean_size": 13.5, "mean_absolute_difference_in_changes_between_members_as_percent_of_their_mean_size": 57.6}, "B2GP-PLYP-D3(BJ) against ωB97M-V": {"on_each_member's_sign": {"agree": 2, "disagree": 0}, "on_each_pair's_order": {"agree": 1, "disagree": 0}, "mean_difference": -0.055, "mean_absolute_difference_as_percent_of_the_mean_size": 7.1, "mean_absolute_difference_in_changes_between_members_as_percent_of_their_mean_size": 27.3}}}, {"quantity": "the peak of the total cross section for ionisation by electrons, in Å²", "methods_and_checks": ["The binary-encounter-Bethe (BEB) model, on PySCF's Hartree–Fock orbitals with its threshold moved to DFT's ionisation energy, or on G₀W₀'s levels from ωB97X-D3(BJ). Both have core potentials beyond Ne. On 1 measured peak cross section of a transition metal's compound, BEB on Hartree–Fock's levels is off by 0.30 Å² (2.0%), but that is too few to judge."], "members": [{"member": "HfCl2(OtBu)", "BEB on Hartree–Fock's levels": 21.5, "BEB on G₀W₀'s levels": 24.4}, {"member": "HfCl3(OtBu)", "BEB on Hartree–Fock's levels": 23.8, "BEB on G₀W₀'s levels": 26.8}], "agreement": {"BEB on G₀W₀'s levels against BEB on Hartree–Fock's levels": {"on_each_member's_sign": {"agree": 2, "disagree": 0}, "on_each_pair's_order": {"agree": 1, "disagree": 0}, "mean_difference": 2.95, "mean_absolute_difference_as_percent_of_the_mean_size": 13.0, "mean_absolute_difference_in_changes_between_members_as_percent_of_their_mean_size": 4.3}}}, {"quantity": "the mean static electronic polarisability, in Å³", "methods_and_checks": ["ωB97M-V without its VV10 term, in PySCF, with all electrons in x2c-TZVPPall and diffuse functions. The polarisability is the electronic part alone, from the dipole in small static fields. The check that follows covers only the members that are marked as within it. On 16 measured polarisabilities (of hydrides, halides, three metallocenes and OsO4), ωB97M-V is off by a mean of 0.31 Å³ (3.6%), which passes the limit of 6% that was set beforehand, as do its trends."], "members": [{"member": "HfCl2(OtBu)", "ωB97M-V": 19.0}, {"member": "HfCl3(OtBu)", "ωB97M-V": 20.0}]}]}